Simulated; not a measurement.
{"formula": "Sr2MgIr3As4", "space_group": "P-4m2", "property": "orbital make-up of the electronic states", "method": {"name": "r²SCAN, with Löwdin's projections of the states", "program": "our DFT code", "known_error": "In our tests on 61 crystals, our DFT code and VASP agreed within 0.05 eV on a centre and 1 point on a share nine times in ten, but another choice of orbitals often changes a share by 10 to 60% of itself, and typically moves a centre by 0.1 eV, or by 0.3 for an early metal's d and 0.7 for a metal's p."}, "notes": ["Our DFT code projects the states on free atoms' orbitals, made orthogonal by Löwdin's method, and our own script averages over energy, so counts and shares are approximate.", "A shell's centre is the mean energy of the middle 80% of its filled states, over all its element's atoms, and its marks are the means around their 10% and 90% points. Its count includes its share of the bonds, so a formally empty shell has one too.", "Energies are from the Fermi level, and states are counted down to −12 eV, or −17 for As 4s and As 4p. A shell may have gaps between its marks, so its centre is a mean and needn't be a level. Weight in a distant band can pull a mark far out, and the centre too.", "Densities of states are of both spins, and are converged to about 5%, except beside narrow peaks and in dips. Those at the Fermi level are averaged over about 0.1 eV, so beside a steep edge they take in its tail.", "The rest of the states lies in shells that aren't named, such as most elements' outer s, or in no orbital, as between the atoms. Most metals' empty p shells aren't projected on, so their neighbours' counts and shares take in part of that weight.", "The empty d shell of Sr is projected on for the shares, and not for the counts.", "The d shell of Sr is wide enough to take in part of the neighbours' states, so its weight at the Fermi level can be too high.", "These states are calculated without spin–orbit coupling, which would split Ir 5d."], "values": {"filled_shells": {"Ir 5d": {"electrons_per_atom": 8.2, "centre_eV": -2.73, "lower_mark_eV": -5.3, "upper_mark_eV": -0.8}, "As 4s": {"electrons_per_atom": 1.7, "centre_eV": -11.77, "lower_mark_eV": -13.0, "upper_mark_eV": -7.1}, "As 4p": {"electrons_per_atom": 3.9, "centre_eV": -4.02, "lower_mark_eV": -6.3, "upper_mark_eV": -0.8}}, "states_at_the_fermi_level_per_eV_per_atom": 0.48, "mean_states_per_eV_per_atom_in_ranges_from_the_fermi_level": {"−1.5 to 0 eV": 0.65, "−0.3 to 0 eV": 0.58, "0 to 0.3 eV": 0.43, "0 to 1.5 eV": 0.3}, "shares_at_the_fermi_level_percent": {"Ir 5d": 45, "As 4p": 29, "Sr 4d": 12, "As 4s": 4, "the rest": 9}, "states_at_the_fermi_level_per_eV_per_atom_of_its_element": {"Sr 4d": 0.3, "Ir 5d": 0.73, "As 4s": 0.046, "As 4p": 0.35}}, "structure": {"cell": {"a": 4.385, "c": 10.219}, "sites": [["Sr", "2g", 0, 0.5, 0.2613], ["Mg", "1a", 0, 0, 0], ["Ir", "1b", 0.5, 0.5, 0], ["Ir", "2g", 0, 0.5, 0.6093], ["As", "1c", 0.5, 0.5, 0.5], ["As", "1d", 0, 0, 0.5], ["As", "2g", 0, 0.5, 0.8558]], "relaxed_in": "r²SCAN", "starting_structure": "a calculated one from the Alexandria database"}, "ground_state": {"method": "r²SCAN", "program": "our DFT code", "energy_above_hull_meV_per_atom": 125, "magnetic_order": "none"}, "notes_on_the_results": {"notes": ["Within 1.5 eV of the Fermi level the density of states, per eV and atom and averaged over about 0.1 eV, is highest (0.81) at −1.45 eV. It stays above half of that from −2.68 to +0.23 eV, which reaches beyond those 1.5 eV. Within 1.5 eV of the Fermi level it is lowest (0.20) at +1.45 eV."]}, "run_times": {"this_property": ["Our DFT code, r²SCAN single point with density of states, 2 runs (10 atoms, 256 k-points, 1,575-point k-mesh for the density of states): 18 to 23 s each on 16 vCPUs (AMD EPYC).", "Of these, the runs added for the analysis of the shells (methods run: r²SCAN) used 4.8 vCPU-minutes.", "Of these, the runs added for the analysis of the Fermi level (methods run: r²SCAN) used 6.1 vCPU-minutes.", "A calculation may also rest on runs that weren't added for it."]}}